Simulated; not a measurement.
{"formula": "Na2LaAcSe4", "space_group": "P2/m", "property": "effective masses", "method": {"name": "r²SCAN+rVV10 without spin–orbit coupling or phonons, as the bare bands' conductivity masses, averaged over each edge's carriers at 300 K", "program": "The DFT code and BoltzTraP2 26.3.1", "known_error": "In our tests against HSE06 with spin–orbit coupling, r²SCAN's mean masses were 8% off for the electrons of 12 semiconductors and 13% off for the holes of nine, which were mostly too light."}, "notes": ["A carrier's mass is the harmonic mean over directions.", "The distance to the next band is the least at one k-point, among the states within 0.1 eV of the edge.", "Spin–orbit coupling on its heavy atoms can change the masses markedly.", "Coordinates of k are in the reciprocal axes of the conventional cell.", "The remaining notes are on the crystal's structure and ground state.", "The gap in r²SCAN+rVV10 is typically 20 to 30% too narrow, by our tests."], "values": {"electron_mass_mₑ": 0.63, "electron_masses_by_direction_mₑ": {"at 4° from [10−1]": 0.53, "along b": 0.67, "at 7° from [101]": 0.7}, "electron_density_of_states_mass_mₑ": 0.79, "effective_density_of_conduction_states_at_300_K_per_cm3": 1.8e+19, "conduction_bottom_at": "zone-boundary point k = (0.5, 0.5, −0.5)", "distance_to_the_next_conduction_band_eV": 0.06, "hole_mass_mₑ": 1.4, "hole_masses_by_direction_mₑ": {"normal to the bc plane": 0.83, "along c": 2.1, "along b": 2.1}, "hole_density_of_states_mass_mₑ": 4.1, "effective_density_of_valence_states_at_300_K_per_cm3": 2.1e+20, "valence_top_at": "near k = (0, 0.13, 0)", "distance_to_the_next_valence_band_eV": 0.05}, "structure": {"cell": {"a": 7.322, "b": 4.418, "c": 7.657, "beta": 110.42}, "sites": [["Na", "1a", 0, 0, 0], ["Na", "1f", 0, 0.5, 0.5], ["La", "1e", 0.5, 0.5, 0], ["Ac", "1g", 0.5, 0, 0.5], ["Se", "2m", 0.2565, 0, 0.7586], ["Se", "2n", 0.2524, 0.5, 0.2438]], "relaxed_in": "r²SCAN+rVV10", "starting_structure": "a calculated one from the Alexandria database"}, "ground_state": {"method": "r²SCAN+rVV10", "program": "dft", "energy_above_hull_meV_per_atom": 3, "magnetic_order": "none"}, "run_times": {"this_property": ["r²SCAN+rVV10 single point with band energies, 5 runs (8 atoms, 50 k-points): from 11 s (bands at 257 k-points) to 60 s (bands at 320 k-points) on 16 vCPUs, summing to 2.2 min.", "BoltzTraP2, band interpolation and Boltzmann transport (8 atoms, 6 bands, 581 irreducible k-points): 6 s on 4 vCPUs (AMD EPYC).", "Together these used 36 vCPU-minutes."]}}